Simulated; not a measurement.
{"formula": "NiCr2GeO6", "space_group": "R3", "property": "a calculation that gave no result", "of": {"calculation": "magnetocrystalline anisotropy", "settings": {"functional": "r2SCAN", "self-consistent": false}}, "method": {"name": "magnetocrystalline anisotropy, for the crystal as relaxed in r²SCAN+U (U = 2.4 eV on Ni and 1 eV on Cr)", "program": "dft"}, "notes": ["The remaining notes are on the crystal's structure and ground state.", "In our tests on oxides, the gap in r²SCAN with a U missed measured ones by 0.5 eV on average, and was about as often too wide as too narrow.", "r²SCAN+U can choose the wrong magnetic order, or give one to a crystal that really has none."], "structure": {"cell": {"a": 4.976, "c": 13.542}, "sites": [["Ni", "3a", 0, 0, 0], ["Cr", "3a", 0, 0, 0.2026], ["Cr", "3a", 0, 0, 0.704], ["Ge", "3a", 0, 0, 0.505], ["O", "9b", 0.0104, 0.357, 0.7755], ["O", "9b", 0.045, 0.6753, 0.2689]], "relaxed_in": "r²SCAN+U (U = 2.4 eV on Ni and 1 eV on Cr)", "starting_structure": "a calculated one from the Alexandria database"}, "ground_state": {"method": "r²SCAN+U", "program": "dft", "energy_above_hull_meV_per_atom": 25, "magnetic_order": "ferrimagnetic"}, "notes_on_the_results": {"notes": ["The anisotropy is not settled, since the spins' response to spin–orbit coupling comes out unstable. An unstable response may be the method's fault, or the calculated collinear order may be no minimum."]}, "run_times": {"this_calculation": ["r²SCAN single point with force-theorem magnetic anisotropy, stopped by an error, 3 runs (10 atoms, 98 k-points, spin-polarised): 15 to 26 s each on 16 vCPUs (AMD EPYC), summing to 63 s."]}}